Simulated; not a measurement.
{"formula": "K2Cr2HAsO10", "space_group": "P3_221", "property": "relaxed structure and formation energy", "method": {"name": "r²SCAN", "program": "dft", "known_error": "On oxides and halides in our tests, it missed measured formation enthalpies by 0.07 eV per atom and volumes by 1% on average. Its competing phases and elements may have used any of our builds. Put on one zero, their energies agreed within 0.13 meV per atom in nine of ten, but about one magnetic run in fifty ended in another state."}, "notes": ["The hull is built from a list of measured and predicted phases of these elements, in the same method. Most of those were relaxed by a learned potential and then loosely by DFT, which in a few left the potential's cell as it was.", "In our tests the cohesive energies of 22 transition metals missed by 0.4 eV per atom on average, and a compound carries its elements' errors in proportion.", "A label such as K1 counts that element's sites, in the structure's order.", "In a chromate or an alkali metal's vanadate, the gap in r²SCAN can be too wide, as four were by 15 to 23% in our tests."], "values": {"formation_energy_eV_per_atom": -1.753, "energy_above_hull_meV_per_atom": 13, "cohesive_energy_eV_per_atom": 4.4, "band_gap_eV": 3.12, "gap_is_direct": true, "least_direct_gap_eV": 3.12, "density_g_per_cm3": 2.86, "volume_Å3_per_atom": 15.16, "magnetic_order": "none", "dimensions_of_bonding": 3, "is_polar": false, "nearest_neighbours_Å": {"H–O": 1.2, "Cr–O": 1.6, "As–O": 1.67, "K–O": 2.71}, "neighbours": {"K1": "10 O (6 at 2.71 to 2.78 and 4 at 3.13 to 3.41 Å)", "K2": "10 O at 2.76 to 3.10 Å", "Cr": "4 O (3 at 1.60 and 1 at 1.82 Å) [CrO₄ tetrahedron, uneven bonds]", "H": "2 O at 1.20 Å (175° apart)", "As": "4 O (2 at 1.67 and 2 at 1.72 Å) [AsO₄ tetrahedron, angles 99 to 114°]", "O1": "1 H at 1.20 Å, 1 As at 1.67 Å and 2 K at 3.08 and 3.13 Å", "O2, O3 and O4": "1 Cr at 1.60 Å and 2 K at 2.71 to 2.95 Å", "O5": "1 As at 1.72 Å, 1 Cr at 1.82 Å (As–O–Cr 126°) and 2 K at 3.10 and 3.41 Å"}, "shortest_distances_of_other_pairs_Å": {"K–Cr": 3.48}, "lowest_mixture_of_other_formulas": [{"formula": "K2Cr2O7", "space_group": "C2/c", "share_of_atoms": 0.559, "formation_energy_eV_per_atom": -2.031, "structure_is_from": "the Materials Project"}, {"formula": "KH3As4O12", "space_group": "P1", "share_of_atoms": 0.312, "formation_energy_eV_per_atom": -1.324, "structure_is_from": "the Materials Project"}, {"formula": "KCr3O8", "space_group": "C2/m", "share_of_atoms": 0.094, "formation_energy_eV_per_atom": -2.062, "structure_is_from": "the Materials Project"}, {"formula": "H2O", "space_group": "Cmc2_1", "share_of_atoms": 0.023, "formation_energy_eV_per_atom": -1.045, "structure_is_from": "the Materials Project"}, {"formula": "O2", "space_group": "C2/m", "share_of_atoms": 0.012, "formation_energy_eV_per_atom": -0.028, "structure_is_from": "the Materials Project"}], "energy_above_that_mixture_meV_per_atom": 13}, "measured": ["Measured on K2Cr2AsHO10 (P31): volume 15.61 Å³/atom (296 K, diffraction).", "Measured on K2Cr2AsHO10 (P32): volume 15.62 Å³/atom (294 K, diffraction)."], "structure": {"cell": {"a": 7.653, "c": 14.347}, "sites": [["K", "3a", 0.4463, 0, "2/3"], ["K", "3b", 0.3578, 0, "1/6"], ["Cr", "6c", 0.0122, 0.4308, 0.5933], ["H", "3a", 0.062, 0, "2/3"], ["As", "3b", 0.8698, 0, "1/6"], ["O", "6c", 0.0482, 0.9591, 0.5853], ["O", "6c", 0.0958, 0.5895, 0.1513], ["O", "6c", 0.1407, 0.6109, 0.6647], ["O", "6c", 0.149, 0.3859, 0.0169], ["O", "6c", 0.1844, 0.3663, 0.5356]], "relaxed_in": "r²SCAN", "before_relaxation": {"source": "a calculated one from the Materials Project", "space_group": "P3_221", "cell": {"a": 7.923, "c": 14.782}, "sites": [["K", "3a", 0.4471, 0, "2/3"], ["K", "3b", 0.3838, 0, "1/6"], ["Cr", "6c", 0.0084, 0.4259, 0.5877], ["H", "3a", 0.0482, 0, "2/3"], ["As", "3b", 0.8791, 0, "1/6"], ["O", "6c", 0.0328, 0.9599, 0.5871], ["O", "6c", 0.1031, 0.5901, 0.153], ["O", "6c", 0.1461, 0.6074, 0.654], ["O", "6c", 0.1485, 0.3933, 0.0177], ["O", "6c", 0.17, 0.3568, 0.5267]]}}, "notes_on_the_results": {"notes": ["DFT reaches this structure both by itself and after a learned potential has taken the relaxation's first steps. No distortion of lower symmetry was looked for, except any that an order of spins or orbitals brings, so the crystal may be unstable against one.", "Its formula gives only the ratio of its atoms. Judged by their distances, some form H2AsO4, HAsO4 and AsO4 groups.", "Through its 4 O, Cr shares a corner with 1 As. Through its 4 O, As shares corners with 2 Cr. That count leaves out K.", "The formation energy is relative to bcc K, antiferromagnetic bcc Cr, H₂ molecules, black As (not its usual form) and O₂ molecules.", "Another structure of this formula, a measured one (COD 2014585) in space group P3_1, lies 5 meV per atom below the crystal. That structure has a formation energy of −1.759 eV per atom and 15.5 Å³ per atom, and is listed with 48 atoms in its primitive cell. On its own mesh of k-points, that structure's gap is 3.1 eV in r²SCAN.", "No moments survive from a start with parallel spins.", "The band gap is direct, at Γ. The valence bands are as high at A, to within 0.01 eV."]}, "run_times": {"relaxation_and_ground_state": ["The learned potential PET-OMat, first guess at the structure, which DFT may not use (48 atoms): 11 s on 4 vCPUs (AMD EPYC).", "r²SCAN single point, 3 runs (48 atoms): from 24 s (18 k-points, spin-polarised) to 29 s (75 k-points) on 16 vCPUs (AMD EPYC), summing to 77 s.", "r²SCAN relaxation, 2 runs (48 atoms, 7 steps): 18 s (9 k-points) and 30 s (18 k-points) on 16 vCPUs (AMD EPYC).", "r²SCAN single point with band energies, 2 runs (48 atoms, 18 k-points): 34 s (bands at 39 k-points) and 58 s (bands at 33 k-points) on 16 vCPUs (AMD EPYC).", "Together these used 59 vCPU-minutes."]}}